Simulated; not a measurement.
{"formula": "Pb2ZrTiO6", "space_group": "I4mm", "property": "a calculation that gave no result", "of": {"calculation": "a search for hops corrected by DFT", "settings": {"ion": "O", "by": "vacancy", "directions": 1}}, "method": {"name": "a search for hops corrected by DFT, for the crystal as relaxed in r²SCAN", "program": "UPET 0.3.1, and the DFT code"}, "notes": ["The remaining notes are on the crystal's structure and ground state.", "The gap in r²SCAN is typically 20 to 30% too narrow, by our tests."], "caution": "The crystal's structure or ground state is in some doubt; see the notes after the results.", "structure": {"cell": {"a": 5.679, "c": 8.428}, "sites": [["Pb", "4b", 0, 0.5, 0], ["Zr", "2a", 0, 0, 0.2235], ["Ti", "2a", 0, 0, 0.7208], ["O", "2a", 0, 0, 0.4527], ["O", "2a", 0, 0, 0.9351], ["O", "8c", 0.2427, 0.2427, 0.6829]], "relaxed_in": "r²SCAN", "starting_structure": "an ordered model of a disordered alloy, made by putting other elements into a structure from the Materials Project or the Crystallography Open Database and relaxing it with the learned potential PET-OMat"}, "ground_state": {"method": "r²SCAN", "program": "dft", "energy_above_hull_meV_per_atom": 31, "magnetic_order": "none"}, "notes_on_the_results": {"notes": ["No barrier is given for O by vacancies, since DFT didn't settle the saddle in 10 steps from the learned potential's structure. The search ran in the learned potential PET-MAD, in a supercell of 80 atoms that repeats every 11.4 Å, with the crystal's lattice held. The vacancy is made by removing O²⁻, against a uniform background charge. In PET-MAD the perfect supercell is slightly unstable: relaxed from small random shifts, its atoms end up to 0.19 Å from their sites, and its energy falls by 0.7 meV per atom, or 0.05 eV in all. The hops are those of the distorted supercell, with one of each kind standing for the rest. As the potential relaxes it in this supercell, without DFT, the vacancy is lowest at O2. It is 0.11 eV higher at O1 and 0.26 eV higher at O3. In r²SCAN, O1 is the lowest, and O2 is 0.01 eV higher and O3 is 0.22 eV higher. Energies are counted from the vacancy's lowest form, and the potential's values, in the same supercell, are in brackets. Those come from structures that the potential relaxed and DFT didn't. The vacancy's hops calculated in r²SCAN are one from O1 to O3, of 3.07 Å along ⟨111⟩, with its saddle at 0.27 eV (0.46); one from O2 to O3, of 2.88 Å along ⟨111⟩, at 0.53 eV (0.69); one from O2 to O3, of 2.94 Å along ⟨111⟩, at 0.81 eV (0.61); one from O3 to O3, of 2.76 Å along a, at 0.81 eV (0.89). DFT's steps broke off before they had settled the saddle at 0.81 eV, so that energy is only the last step's, and is no result. The potential's own energies, on structures that it relaxed and DFT didn't, give 0.69 eV in this supercell. Taken as they stand, DFT's give a path in the ab plane at 0.53 eV. That figure comes from a run that broke down, so it is no result. In the supercell the potential has 0.69 eV for the saddle that limits its own easiest path, and on the same structures, with no atom moved, a second potential, PET-OMat, has 0.55 eV.", "The remaining notes are on the crystal's structure and ground state.", "Another structure of this formula, one from the Materials Project in space group P4mm, lies 10 meV per atom below the crystal."]}, "run_times": {"this_calculation": ["The learned potential PET-MAD, relaxations and nudged elastic bands for a vacancy's hops (79 atoms, at least 6 paths, minima and saddles relaxed again with 319 atoms): 9.1 min on 16 vCPUs (Intel Xeon).", "The learned potential PET-MAD, finite-difference Hessian to precondition DFT's steps, 7 runs (79 atoms): 89 s to 2.2 min each on 4 vCPUs (AMD EPYC), summing to 14 min.", "r²SCAN single point, 25 runs (79 atoms, 1 k-point, charged cell): 21 to 38 s each on 4 vCPUs, summing to 11 min.", "Together these used 4.1 vCPU-hours."]}}